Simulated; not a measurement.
{"series": "The residual resistivity of Zr4Al3 (space group P6/mmm) as it loses its order", "what_changes": "the long-range chemical order, and lastly the lattice", "about": "These values are gathered from the members' own records, and the series may have further members that aren't given here. A pair of members is compared in the methods that have both. The methods disagree on it if two put it in opposite orders, each by more than any stated margin, and it's otherwise too close to tell if one is within that margin. Signs are counted likewise. A percentage is null where the mean size is within the margin. Agreement between methods doesn't show that they're right.", "quantities": [{"quantity": "the residual resistivity, in µΩ·cm", "methods_and_checks": [{"for": ["an order of 0.75", "an order of 0.01"], "about": "The Kubo–Greenwood formula on plane-wave DFT in VASP, with our own extrapolation from an added scattering rate η to none, in three random supercells of about 200 sites, with their atoms at rest after relaxations by a learned potential and then PBEsol. The cells' scatter leaves a value unsure by several per cent or more, in all the methods alike, so close members' order is unsure. We didn't calculate whether a crystal would hold so much disorder. We compared about 680 of our results with about 3 defects for each 100 sites, in PBEsol, with the dilute limit by another method and program, which they needn't match exactly. In hosts with ample carriers, about 530 defects with no spin gave a median of 0.99 times that limit, with four fifths between 0.78 and 1.22 times, and all between 0.3 and 2.5. Another 70 weak scatterers, whose limit is under 5 µΩ·cm, gave 0.8 to 2.3 times, and 34 that were run with spin 0.2 to 1.9. In semimetals and other hosts with few carriers, 46 gave 0.1 to 3.3 times. That leaves out the cases that we call unresolved and ten whose guests lay in another place, and no larger amount was compared. The functionals share these errors, so their spread is no bound on them. This method narrowly passed its lab check on crystals. r²SCAN (or PBEsol, for three with moments) was off by a factor of 1.32 on average, where our limit for passing is 1.35, against the measured residual resistivities of 21 crystals with 2 to 26% of vacancies or solutes. It gave 0.6 to 1.3 times the measured value, but 3.5 times for one nitride whose perfect crystal is unstable. It put in the right order all ten pairs that differ only in amount, and whose measured values differ by over 20%. None had interstitials or exchanged atoms, and none was of NiAl, TiN, Ru, Mo, Rh or Ir."}, {"for": ["amorphous"], "about": "The Kubo–Greenwood formula on plane-wave DFT in VASP, with our own extrapolation from an added scattering rate η to none, in three glasses of about 140 atoms that a learned potential quenched, with their atoms at rest after relaxations by a learned potential and then PBEsol. The cells' scatter leaves a value unsure by several per cent or more, in all the methods alike, so close members' order is unsure. We haven't tested the size of the glass's cell, or the speed of its quench. This method missed its lab check on glasses. r²SCAN (or PBEsol, for one with moments) was off by a factor of 1.5 on average, where our limit for passing is 1.35, against the measured resistivities of 14 amorphous alloys of transition metals with Si, Al or N. It was too low for 12 of them, and sevenfold too low for the richest in Si. It also put two of Ti with Si in the wrong order, among three pairs that differ only in composition. All were of two elements, only one had N, and none had Cu, Ru, Rh, Ir, B, C, O or two transition metals."}], "members": [{"member": "an order of 0.75", "r²SCAN": 160.0, "PBEsol": 150.0, "LDA": 148.0}, {"member": "an order of 0.01", "note": "In the relaxation up to 73% of a cell's atoms on sites moved by over 0.6 Å, so the lattice has partly rebuilt itself, and the name says only how it began. A cell changed its shape by 7%, which a film's surroundings might not allow.", "r²SCAN": 185.0, "PBEsol": 171.0, "LDA": 168.0}, {"member": "amorphous", "r²SCAN": 190.0, "PBEsol": 176.0, "LDA": 174.0}], "agreement": {"margin": 2.0, "all methods": {"on_each_member's_sign": {"agree": 3, "disagree": 0}, "on_each_pair's_order": {"agree": 3, "disagree": 0}}, "PBEsol against r²SCAN": {"on_each_member's_sign": {"agree": 3, "disagree": 0}, "on_each_pair's_order": {"agree": 3, "disagree": 0}, "mean_difference": -12.7, "mean_absolute_difference_as_percent_of_the_mean_size": 7.1, "mean_absolute_difference_in_changes_between_members_as_percent_of_their_mean_size": 13.3}, "LDA against r²SCAN": {"on_each_member's_sign": {"agree": 3, "disagree": 0}, "on_each_pair's_order": {"agree": 3, "disagree": 0}, "mean_difference": -15.0, "mean_absolute_difference_as_percent_of_the_mean_size": 8.4, "mean_absolute_difference_in_changes_between_members_as_percent_of_their_mean_size": 16.7}}}]}